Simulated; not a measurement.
{"formula": "CaSnS2", "space_group": "P2_1/c", "property": "relaxed structure and formation energy", "method": {"name": "r²SCAN", "program": "dft", "known_error": "On compounds other than oxides and halides in our tests, it missed measured formation enthalpies by 0.06 eV per atom and volumes by 1.6% on average. Its competing phases and elements may have used any of our builds. Put on one zero, their energies agreed within 0.13 meV per atom in nine of ten, but about one magnetic run in fifty ended in another state."}, "notes": ["The values with spin–orbit coupling rest on a further run, with no atom moved. All the others leave it out.", "The hull is built from a list of measured and predicted phases of these elements, in the same method. Most of those were relaxed by a learned potential and then loosely by DFT, which in a few left the potential's cell as it was.", "A label such as S1 counts that element's sites, in the structure's order.", "The formation energy is relative to fcc Ca, grey Sn and orthorhombic S₈.", "Our list of phases has no other structure of this formula, so none was compared."], "structure": {"cell": {"a": 5.816, "b": 11.506, "c": 5.811, "beta": 93.58}, "sites": [["Ca", "4e", 0.0191, 0.1267, 0.2676], ["Sn", "4e", 0.5068, 0.1244, 0.7915], ["S", "4e", 0.0538, 0.1234, 0.7664], ["S", "4e", 0.4802, 0.6474, 0.1575]], "relaxed_in": "r²SCAN", "before_relaxation": {"source": "a calculated one from the Open Quantum Materials Database", "space_group": "P2_1/c", "cell": {"a": 5.78, "b": 11.581, "c": 5.793, "beta": 90.37}, "sites": [["Ca", "4e", 0.0046, 0.1266, 0.2609], ["Sn", "4e", 0.5, 0.1269, 0.763], ["S", "4e", 0.0123, 0.1242, 0.7592], ["S", "4e", 0.496, 0.6371, 0.2088]]}}, "values": {"formation_energy_eV_per_atom": -1.433, "energy_above_hull_meV_per_atom": 41, "cohesive_energy_eV_per_atom": 4.25, "band_gap_eV": 1.09, "gap_is_direct": false, "least_direct_gap_eV": 1.25, "density_g_per_cm3": 3.81, "volume_Å3_per_atom": 24.26, "magnetic_order": "none", "formation_energy_with_spin_orbit_eV_per_atom": -1.428, "band_gap_with_spin_orbit_eV": 1.07, "least_direct_gap_with_spin_orbit_eV": 1.16, "dimensions_of_bonding": 3, "is_polar": false, "nearest_neighbours_Å": {"Sn–S": 2.63, "Ca–S": 2.88}, "neighbours": {"Ca": "6 S at 2.88 to 2.97 Å [CaS₆ octahedron, angles 81 to 106°]", "Sn": "6 S (3 at 2.63 to 2.64 and 3 at 3.19 to 3.22 Å) [SnS₃ trigonal pyramid]", "S1": "2 Sn at 2.63 and 3.19 Å and 4 Ca at 2.88 to 2.93 Å", "S2": "4 Sn (2 at 2.63 to 2.64 and 2 at 3.21 to 3.22 Å) and 2 Ca at 2.93 and 2.97 Å"}, "shortest_distances_of_other_pairs_Å": {"Sn–Sn": 3.76, "Ca–Sn": 3.94, "Ca–Ca": 3.99}, "lowest_mixture_of_other_formulas": [{"formula": "CaS", "space_group": "Fm-3m", "share_of_atoms": 0.5, "formation_energy_eV_per_atom": -2.461, "structure_is_from": "the Materials Project"}, {"formula": "SnS", "space_group": "Pnma", "share_of_atoms": 0.5, "formation_energy_eV_per_atom": -0.488, "structure_is_from": "the Materials Project"}], "energy_above_that_mixture_meV_per_atom": 41}, "notes_on_the_results": {"notes": ["DFT reaches this structure both by itself and after a learned potential has taken the relaxation's first steps. No distortion of lower symmetry was looked for, except any that an order of spins or orbitals brings, so the crystal may be unstable against one.", "Through its 6 S, Ca shares edges with 4 Ca and 8 Sn, and corners with 6 Ca (Ca–S–Ca 161 to 172°). Through its 6 S, Sn shares edges with 8 Ca and 4 Sn, and corners with 6 Sn (Sn–S–Sn 159 to 174°).", "No moments survive from a start with parallel spins.", "The band gap is indirect, from a point near k = (0.47, 0.01, −0.37) to the zone-boundary point k = (0.5, 0, 0). The least direct gap lies at a point near k = (0.45, 0.01, −0.37). Here k is in the reciprocal axes of the conventional cell.", "At its size, the gap in r²SCAN is typically 20 to 40% too narrow, by our tests, and can be under half the real one."]}, "run_times": {"relaxation_and_ground_state": ["The learned potential PET-MAD, first guess at the structure, which DFT may not use (16 atoms): 14 s on 4 vCPUs (AMD EPYC).", "r²SCAN single point, 3 runs (16 atoms): from 12 s (16 k-points) to 31 s (24 k-points, spin-polarised) on 4 vCPUs (Intel Xeon), summing to 73 s.", "r²SCAN single point (16 atoms, 100 k-points): 7 s on 16 vCPUs (AMD EPYC).", "r²SCAN relaxation (16 atoms, 24 k-points, 6 steps): 10 s on 16 vCPUs (AMD EPYC).", "r²SCAN relaxation (16 atoms, 16 k-points, 6 steps): 24 s on 4 vCPUs (Intel Xeon).", "r²SCAN single point with band energies, 3 runs (16 atoms, 24 k-points): from 7 s (bands at 42 k-points) to 9 s (bands at 73 k-points) on 16 vCPUs (AMD EPYC), summing to 25 s.", "r²SCAN single point with band energies (16 atoms, 24 k-points, bands at 27 k-points): 28 s on 4 vCPUs (Intel Xeon).", "r²SCAN+SOC single point with band energies (16 atoms, 16 k-points, bands at 16 k-points): 17 s on 16 vCPUs (AMD EPYC).", "Together these used 25 vCPU-minutes."]}}